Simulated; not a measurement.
{"formula": "Ca(PF6)2", "space_group": "P-4m2", "property": "piezoelectric response", "method": {"name": "r²SCAN+rVV10, from the Berry phases and stresses of strained cells, the Born charges and the vibrations at Γ, at 0 K, with the response to a field in r²SCAN", "program": "dft", "known_error": "In our tests of r²SCAN on three crystals like wurtzite, d₃₃ was 2 to 20% from the measured one, and a soft crystal's coefficients, or those whose electrons' and atoms' parts largely cancel, can be much further off."}, "notes": ["The remaining notes are on the crystal's structure and ground state.", "The gap of a halide in r²SCAN+rVV10 is typically 25 to 35% too narrow, by our tests."], "values": {"largest_longitudinal_e_C_per_m2": null, "largest_longitudinal_d_pC_per_N": null, "largest_shear_d_pC_per_N": null, "size_of_hydrostatic_d_pC_per_N": null, "largest_longitudinal_g_mV_m_per_N": null, "largest_thickness_coupling_k2_percent": null, "largest_shear_thickness_coupling_k2_percent": null, "largest_clamped_film_e31f_C_per_m2": null, "largest_harvesting_figure_GPa": null, "e_C_per_m2": null, "d_pC_per_N": null}, "structure": {"cell": {"a": 5.118, "c": 7.268}, "sites": [["Ca", "1a", 0, 0, 0], ["P", "2g", 0, 0.5, 0.2537], ["F", "2g", 0, 0.5, 0.0209], ["F", "2g", 0, 0.5, 0.4674], ["F", "8l", 0.2203, 0.2743, 0.2398]], "relaxed_in": "r²SCAN+rVV10", "starting_structure": "a calculated one, made by putting other elements into a structure from the Materials Project or the Crystallography Open Database and relaxing it with the learned potential PET-OMat"}, "ground_state": {"method": "r²SCAN+rVV10", "program": "dft", "energy_above_hull_meV_per_atom": 21, "magnetic_order": "none"}, "notes_on_the_results": {"notes": ["No reliable coefficients were found. A vibration at Γ is imaginary, at 56i cm⁻¹, so in r²SCAN+rVV10 the crystal would distort, unless zero-point motion or heat holds it. The response to a strain is given only at a minimum. That vibration's kinetic energy is 98% F. Moving the atoms along the vibration at 56i cm⁻¹ would lower the space group to Pm or C2, or further, depending on how its components are combined."]}, "run_times": {"this_property": ["r²SCAN+rVV10 finite-difference Γ-point phonons with their ground state (15 atoms, 64 k-points): 36 s on 16 vCPUs (AMD EPYC).", "r²SCAN DFPT permittivity and Born charges with their ground state (15 atoms, 64 k-points, further k-points of its own for the field's response): 10 s on 16 vCPUs (AMD EPYC).", "Together these used 12 vCPU-minutes."]}}